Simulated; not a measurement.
{"formula": "Sc3Fe4Si4", "space_group": "Immm", "property": "orbital make-up of the electronic states", "method": {"name": "r²SCAN, with Löwdin's projections of the states", "program": "our DFT code", "known_error": "In our tests on 61 crystals, our DFT code and VASP agreed within 0.05 eV on a centre and 1 point on a share nine times in ten, but another choice of orbitals often changes a share by 10 to 60% of itself, and typically moves a centre by 0.1 eV, or by 0.3 for an early metal's d and 0.7 for a metal's p."}, "notes": ["Our DFT code projects the states on free atoms' orbitals, made orthogonal by Löwdin's method, and our own script averages over energy, so counts and shares are approximate.", "A shell's centre is the mean energy of the middle 80% of its filled states, over all its element's atoms, and its marks are the means around their 10% and 90% points. Its count includes its share of the bonds, so a formally empty shell has one too.", "Energies are from the Fermi level, and states are counted down to −12 eV, or −17 for Sc 3d and Si 3p. A shell may have gaps between its marks, so its centre is a mean and needn't be a level. Weight in a distant band can pull a mark far out, and the centre too.", "Densities of states are of both spins, and are converged to about 5%, except beside narrow peaks and in dips. Those at the Fermi level are averaged over about 0.1 eV, so beside a steep edge they take in its tail.", "The rest of the states lies in shells that aren't named, such as most elements' outer s, or in no orbital, as between the atoms. Most metals' empty p shells aren't projected on, so their neighbours' counts and shares take in part of that weight.", "The d shell of Sc is wide enough to take in part of the neighbours' states, so its weight in the filled states and at the Fermi level can be too high.", "The remaining notes are on the crystal's structure and ground state.", "r²SCAN puts the magnetic metals Cr, Fe and Co too low in energy beside many of their compounds, so one that has been made can seem unstable, most of all where that element is among its competing phases.", "r²SCAN can give a metal moments that are too large, or that the real one lacks, and can choose the wrong order."], "caution": "The crystal's structure or ground state is in some doubt; see the notes after the results.", "structure": {"cell": {"a": 3.945, "b": 6.543, "c": 12.701}, "sites": [["Sc", "2a", 0, 0, 0], ["Sc", "4j", 0.5, 0, 0.375], ["Fe", "8l", 0, 0.3169, 0.3236], ["Si", "4h", 0, 0.1899, 0.5], ["Si", "4i", 0, 0, 0.2238]], "relaxed_in": "r²SCAN", "starting_structure": "a calculated one from the Alexandria database"}, "values": {"filled_shells": {"Sc 3d": {"electrons_per_atom": 2.0, "centre_eV": -2.17, "lower_mark_eV": -6.4, "upper_mark_eV": -0.3}, "Fe 3d": {"electrons_per_atom": 6.8, "centre_eV": -2.56, "lower_mark_eV": -4.4, "upper_mark_eV": -0.8}, "Si 3p": {"electrons_per_atom": 3.3, "centre_eV": -3.26, "lower_mark_eV": -5.7, "upper_mark_eV": -1.1}}, "states_at_the_fermi_level_per_eV_per_atom": 0.62, "mean_states_per_eV_per_atom_in_ranges_from_the_fermi_level": {"−1.5 to 0 eV": 0.77, "−0.3 to 0 eV": 0.57, "0 to 0.3 eV": 0.65, "0 to 1.5 eV": 0.67}, "shares_at_the_fermi_level_percent": {"Fe 3d": 51, "Sc 3d": 30, "Si 3p": 9, "the rest": 9}, "states_at_the_fermi_level_per_eV_per_atom_of_its_element": {"Sc 3d": 0.69, "Fe 3d": 0.87, "Si 3p": 0.16}}, "ground_state": {"method": "r²SCAN", "program": "our DFT code", "energy_above_hull_meV_per_atom": 21, "magnetic_order": "antiferromagnetic"}, "notes_on_the_results": {"notes": ["Within 1.5 eV of the Fermi level the density of states, per eV and atom and averaged over about 0.1 eV, is highest (1.04) at −1.30 eV. Within 1.5 eV of the Fermi level it is lowest (0.42) at +0.50 eV.", "The remaining notes are on the crystal's structure and ground state.", "In its magnetic order, a distortion shifts atoms by up to 0.02 Å, which is averaged out in the structure that is given."]}, "run_times": {"this_property": ["Our DFT code, r²SCAN single point with density of states (22 atoms, 6×6×6 k-mesh, 1,210-point k-mesh for the density of states, spin-polarised): 3.5 min on 16 vCPUs (AMD EPYC)."]}}